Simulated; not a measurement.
{"material": "amorphous SiO₂/largely crystalline HfO₂ with an oxide layer of Tc", "family": "dipole layers between amorphous silica and largely crystalline hafnia", "design": {"dopant": "Tc", "codopant": null, "share": 50}, "added_cations_1e14_per_cm2": {"Tc": 7.26}, "method": "Learned potentials made this structure. NEP89 quenched the two films, and PET-MAD relaxed them, and then, with every mass set to 25 u, melted the middle of the stack at 5000 K, held it at 3200 K for 4.5 ps, cooled it to 1400 K in 9 ps and then to 100 K, and relaxed it. r²SCAN at 500 eV (PAW, Γ point, dipole correction) then relaxed it for up to 12 steps, towards 0.12 eV/Å. Atoms tagged 0 stayed where the potentials put them, and those tagged 2 moved as one body. The undoped stacks' and crystalline oxides' values were calculated beforehand in the DFT code, with the same PAW files. A threshold shift is the vacuum step of a blank, which is the same stack with a layer of HfO₂, less this stack's. In trials with Tc alone, no chain of bonds joined the silica to the hafnia in 8 of 11 cells. The shift of such a cell is that of two separate faces with the oxide between them, and not of a bonded gate stack.", "check_against_measurements": "This method missed its check: for six elements, differences between mean shifts were 0.32 V off, where 0.25 was allowed and predicting no change gives 0.44. That supports a large change's direction, and not its size. The other quantities are unchecked. No measured shift was compared for Tc.", "limits": "There is no silicon channel, gate metal or fixed charge, and the layer was put at the interface by hand. The potentials have no explicit long-range electrostatics. PET-MAD's energies favour large dipoles more than r²SCAN's do, so it probably exaggerates differences between layers. The slab's free faces can set its gap. The melt's height is fixed by an assumed volume for each oxide, which the added thickness mostly repeats.", "note": "This is one small glass. Its step scatters from glass to glass by 0.6 to 1.2 V, depending on the layer, so only the mean of many is a prediction. A state's shares are as the DFT code divides it among the atoms, and another division would give other shares.", "zero_of_the_shifts": "The blank only adds HfO₂ to HfO₂, which should shift nothing, yet its vacuum step lies 0.26 ± 0.05 V from that of the stack with no layer, for an unknown cause. So the zero of these shifts is unsure by about that much, and those from the blank were mostly more negative than the measured ones.", "r2SCAN": {"vacuum_step_hafnia_less_silica_eV": -0.794, "slab_gap_eV": 1.314, "highest_filled_state_shares": {"Si": 0.0, "O": 0.95, "Hf": 0.05, "Tc": 0.0}, "lowest_empty_state_shares": {"Si": 0.0, "O": 0.48, "Hf": 0.03, "Tc": 0.5}, "threshold_shift_V": -1.138, "largest_force_left_eV_per_angstrom": 0.623, "dopants": {"Tc": {"effective_coordination_number": 3.91, "oxygen_bond_angstrom": 1.716, "share_of_its_oxygens_on_Si": 0.06, "share_of_its_oxygens_on_Hf": 0.44}}, "Si_O_Si_bridges": 47, "oxygens_on_one_Si": 2, "O_O_bonds": 0}, "structure_from_the_learned_potentials": {"cell_angstrom": [10.5, 10.5, 32.0], "elements": "Si O O O O Si Si O O O Si O Si O O Si Si O Si Si O O O O O O O Si O O Si O O O O O O O Si O Si Si O O Si O Si O O O O Si O O O O Si O O O Si O O Si O O Si O O Si Si Si O Hf Hf O O O O O O O O Hf O Hf O O O O O Hf O Hf O Hf O O O O O Hf Hf O O Hf Hf O O O O O Hf Hf O O O O Hf Hf O O O O Hf Hf O O O O Hf Hf O O Hf Hf O Hf Hf O O O Hf O Tc O Tc O Tc O O O Tc O O Tc O O O O Tc O O O O Tc O Tc O O O O O O O O O O O O", "tags": "000001011011011100101010101100101100001101100101011011011110000110100100221222121111112221212121122121112212111222111122122112111222222112212211111111111111111111111111111111111111", "positions_angstrom": [[2.89, 8.423, 5.597], [7.888, 6.806, 5.945], [8.286, 2.009, 6.924], [9.665, 8.575, 5.449], [4.387, 8.602, 5.022], [9.304, 0.906, 12.212], [6.776, 9.222, 8.479], [4.236, 3.39, 9.604], [0.123, 4.686, 12.3], [8.072, 8.752, 7.615], [0.105, 9.055, 13.102], [0.193, 5.918, 10.039], [1.938, 3.24, 6.664], [7.307, 10.485, 9.328], [5.691, 4.337, 13.291], [9.102, 5.77, 9.732], [1.843, 8.073, 8.138], [3.144, 2.26, 6.185], [8.074, 7.393, 11.95], [1.388, 6.0, 6.139], [6.308, 2.106, 10.348], [4.971, 0.527, 5.432], [1.45, 9.094, 12.182], [1.742, 9.541, 5.24], [8.496, 4.552, 10.669], [8.966, 5.626, 8.134], [8.34, 7.047, 10.382], [9.592, 3.697, 11.517], [0.643, 9.047, 7.597], [0.4, 2.81, 6.36], [0.433, 1.591, 9.875], [2.182, 4.626, 5.901], [3.978, 8.162, 11.469], [9.168, 2.505, 12.518], [7.006, 9.18, 5.187], [5.868, 2.868, 5.876], [1.496, 6.551, 7.671], [10.315, 5.756, 5.842], [2.37, 8.073, 11.305], [5.967, 8.264, 9.546], [8.16, 8.385, 6.02], [6.716, 0.603, 10.713], [7.798, 0.45, 11.891], [10.125, 0.452, 5.969], [8.85, 5.644, 6.51], [2.059, 1.716, 10.016], [0.329, 9.528, 6.059], [2.058, 8.246, 9.717], [4.987, 1.571, 7.936], [10.397, 3.053, 10.272], [1.936, 6.625, 11.876], [9.874, 1.693, 6.941], [10.262, 0.582, 10.933], [5.414, 10.263, 11.16], [2.157, 7.042, 5.162], [6.618, 8.089, 12.046], [5.457, 8.645, 11.052], [2.249, 4.331, 10.761], [9.383, 8.214, 12.432], [5.635, 9.435, 7.352], [4.702, 1.822, 6.343], [6.578, 3.609, 8.238], [3.113, 8.473, 7.214], [1.149, 5.388, 11.244], [9.984, 0.036, 13.39], [1.97, 3.516, 8.249], [2.647, 3.222, 9.678], [10.328, 1.296, 8.426], [8.047, 4.34, 6.046], [5.539, 2.659, 9.038], [7.188, 3.207, 6.768], [5.518, 9.542, 5.738], [3.534, 2.101, 25.15], [0.033, 0.63, 26.544], [3.318, 4.988, 22.81], [7.029, 2.1, 25.155], [5.278, 4.588, 26.92], [5.284, 7.029, 26.971], [5.333, 8.982, 23.23], [5.285, 9.837, 26.917], [3.033, 6.192, 15.563], [0.376, 0.902, 16.689], [1.529, 2.298, 19.458], [5.11, 2.233, 21.422], [5.893, 8.596, 16.97], [0.035, 4.38, 22.785], [0.03, 4.628, 24.963], [0.028, 7.352, 25.158], [0.039, 9.879, 24.959], [8.824, 8.44, 23.351], [1.786, 9.834, 26.914], [3.508, 9.676, 22.812], [3.531, 4.629, 24.965], [8.411, 2.027, 21.755], [0.031, 2.103, 25.157], [0.656, 3.952, 19.018], [3.404, 1.033, 22.095], [3.532, 7.349, 25.161], [8.779, 4.588, 26.919], [7.36, 2.199, 17.702], [7.036, 7.348, 25.152], [1.828, 2.318, 21.41], [9.138, 1.414, 17.927], [1.85, 8.662, 23.285], [1.786, 1.776, 26.967], [3.534, 0.63, 26.542], [6.738, 4.759, 22.857], [8.778, 7.032, 26.978], [3.529, 3.569, 21.351], [0.19, 8.171, 20.881], [8.582, 3.566, 23.268], [3.538, 9.874, 24.96], [7.032, 5.882, 26.547], [8.78, 3.218, 25.446], [5.342, 3.299, 23.308], [4.58, 4.122, 16.572], [8.063, 6.556, 18.579], [6.619, 9.622, 14.528], [7.03, 0.632, 26.546], [8.781, 8.468, 25.443], [6.448, 0.76, 21.746], [1.779, 4.584, 26.919], [8.786, 9.841, 26.911], [2.194, 3.705, 15.069], [5.462, 2.537, 17.706], [1.781, 8.465, 25.443], [2.288, 0.722, 14.666], [5.11, 5.86, 22.974], [2.9, 7.458, 18.528], [5.279, 1.781, 26.973], [5.281, 3.22, 25.445], [5.284, 8.466, 25.444], [1.775, 7.027, 26.973], [7.032, 9.878, 24.962], [0.027, 5.88, 26.549], [7.312, 9.767, 22.852], [9.409, 5.976, 22.476], [1.782, 3.218, 25.443], [3.529, 5.88, 26.55], [6.858, 3.388, 21.268], [8.78, 1.781, 26.972], [7.033, 4.626, 24.964], [0.098, 7.491, 22.832], [10.377, 2.474, 21.93], [2.934, 4.663, 16.22], [5.42, 7.396, 19.561], [6.542, 9.923, 16.177], [10.19, 9.795, 18.693], [3.787, 7.524, 19.946], [0.718, 0.218, 21.2], [9.037, 1.231, 19.925], [8.512, 7.474, 15.703], [2.094, 0.719, 16.339], [1.989, 4.788, 17.727], [9.044, 4.371, 19.823], [7.58, 5.292, 19.556], [1.511, 5.991, 23.065], [7.964, 6.103, 12.958], [9.947, 3.158, 17.716], [3.487, 9.028, 20.846], [10.034, 9.76, 20.38], [6.314, 4.458, 18.703], [2.594, 9.714, 16.897], [8.133, 10.326, 16.802], [5.501, 0.826, 16.476], [6.686, 5.41, 14.125], [7.44, 4.572, 15.377], [10.182, 7.242, 15.762], [8.405, 9.449, 20.949], [5.722, 6.625, 14.757], [3.297, 6.225, 20.97], [1.876, 3.388, 23.329], [0.02, 5.639, 15.389], [4.934, 2.016, 19.458], [7.089, 5.985, 21.078], [1.025, 4.417, 20.942], [3.13, 1.946, 17.054], [0.24, 7.52, 17.319], [0.485, 8.384, 14.543], [8.584, 0.705, 23.145]]}, "structure_after_r2SCAN": {"cell_angstrom": [10.5, 10.5, 32.0], "elements": "Si O O O O Si Si O O O Si O Si O O Si Si O Si Si O O O O O O O Si O O Si O O O O O O O Si O Si Si O O Si O Si O O O O Si O O O O Si O O O Si O O Si O O Si O O Si Si Si O Hf Hf O O O O O O O O Hf O Hf O O O O O Hf O Hf O Hf O O O O O Hf Hf O O Hf Hf O O O O O Hf Hf O O O O Hf Hf O O O O Hf Hf O O O O Hf Hf O O Hf Hf O Hf Hf O O O Hf O Tc O Tc O Tc O O O Tc O O Tc O O O O Tc O O O O Tc O Tc O O O O O O O O O O O O", "tags": "000001011011011100101010101100101100001101100101011011011110000110100100221222121111112221212121122121112212111222111122122112111222222112212211111111111111111111111111111111111111", "positions_angstrom": [[2.89, 8.423, 5.597], [7.888, 6.806, 5.945], [8.286, 2.009, 6.924], [9.665, 8.575, 5.449], [4.387, 8.602, 5.022], [9.31, 0.927, 12.206], [6.776, 9.222, 8.479], [4.239, 3.4, 9.598], [0.132, 4.689, 12.282], [8.072, 8.752, 7.615], [0.116, 9.089, 13.094], [0.197, 5.936, 10.034], [1.938, 3.24, 6.664], [7.303, 10.485, 9.329], [5.794, 4.329, 13.314], [9.108, 5.789, 9.728], [1.843, 8.073, 8.138], [3.144, 2.26, 6.185], [8.088, 7.427, 11.933], [1.388, 6.0, 6.139], [6.304, 2.104, 10.343], [4.971, 0.527, 5.432], [1.465, 9.122, 12.184], [1.742, 9.541, 5.24], [8.5, 4.57, 10.658], [8.966, 5.626, 8.134], [8.355, 7.076, 10.369], [9.594, 3.711, 11.502], [0.643, 9.047, 7.597], [0.4, 2.81, 6.36], [0.435, 1.606, 9.87], [2.182, 4.626, 5.901], [3.98, 8.165, 11.464], [9.163, 2.522, 12.5], [7.006, 9.18, 5.187], [5.868, 2.868, 5.876], [1.496, 6.551, 7.671], [10.315, 5.756, 5.842], [2.373, 8.086, 11.306], [5.967, 8.269, 9.546], [8.16, 8.385, 6.02], [6.72, 0.606, 10.715], [7.811, 0.453, 11.881], [10.125, 0.452, 5.969], [8.85, 5.644, 6.51], [2.059, 1.735, 10.025], [0.329, 9.528, 6.059], [2.057, 8.25, 9.717], [4.987, 1.571, 7.936], [10.39, 3.066, 10.253], [1.924, 6.647, 11.884], [9.874, 1.693, 6.941], [10.266, 0.598, 10.929], [5.415, 10.27, 11.159], [2.157, 7.042, 5.162], [6.627, 8.107, 12.039], [5.457, 8.653, 11.052], [2.262, 4.363, 10.747], [9.394, 8.252, 12.42], [5.635, 9.435, 7.352], [4.702, 1.822, 6.343], [6.578, 3.609, 8.238], [3.113, 8.473, 7.214], [1.153, 5.406, 11.238], [10.008, 0.072, 13.387], [1.97, 3.516, 8.249], [2.649, 3.236, 9.68], [10.328, 1.296, 8.426], [8.047, 4.34, 6.046], [5.538, 2.662, 9.036], [7.188, 3.207, 6.768], [5.518, 9.542, 5.738], [3.338, 2.268, 25.116], [-0.162, 0.798, 26.509], [3.138, 5.145, 22.799], [6.834, 2.267, 25.12], [5.083, 4.755, 26.886], [5.089, 7.196, 26.937], [5.135, 9.15, 23.212], [5.09, 10.004, 26.882], [2.886, 6.454, 15.577], [0.523, 1.166, 16.921], [1.403, 2.525, 19.4], [4.951, 2.426, 21.397], [6.073, 9.121, 17.017], [-0.154, 4.537, 22.753], [-0.165, 4.796, 24.929], [-0.168, 7.519, 25.124], [-0.157, 10.047, 24.925], [8.622, 8.6, 23.309], [1.59, 10.002, 26.88], [3.317, 9.837, 22.782], [3.335, 4.796, 24.93], [8.223, 2.181, 21.755], [-0.164, 2.27, 25.123], [0.553, 4.2, 18.972], [3.227, 1.184, 22.038], [3.336, 7.517, 25.126], [8.584, 4.755, 26.884], [7.249, 2.333, 17.848], [6.84, 7.515, 25.118], [1.657, 2.481, 21.362], [9.049, 1.604, 17.934], [1.65, 8.829, 23.228], [1.59, 1.943, 26.932], [3.339, 0.797, 26.507], [6.579, 4.952, 22.815], [8.582, 7.2, 26.944], [3.344, 3.738, 21.331], [-0.063, 8.321, 20.845], [8.402, 3.71, 23.249], [3.342, 10.042, 24.925], [6.836, 6.049, 26.513], [8.584, 3.385, 25.411], [5.169, 3.481, 23.272], [4.6, 4.474, 16.474], [7.695, 7.033, 18.509], [6.406, 9.877, 14.406], [6.835, 0.8, 26.512], [8.586, 8.635, 25.408], [6.27, 0.948, 21.738], [1.584, 4.752, 26.885], [8.59, 10.008, 26.877], [2.242, 3.92, 14.996], [5.402, 2.857, 17.732], [1.585, 8.633, 25.408], [2.58, 0.432, 15.227], [4.933, 6.02, 22.936], [2.108, 7.664, 18.754], [5.084, 1.948, 26.939], [5.085, 3.387, 25.411], [5.089, 8.633, 25.41], [1.58, 7.194, 26.938], [6.837, 10.045, 24.928], [-0.169, 6.048, 26.514], [7.11, 9.931, 22.829], [9.186, 6.127, 22.459], [1.587, 3.385, 25.409], [3.333, 6.047, 26.516], [6.708, 3.587, 21.243], [8.584, 1.948, 26.938], [6.837, 4.793, 24.93], [-0.109, 7.644, 22.818], [10.194, 2.645, 21.87], [2.916, 4.893, 16.175], [4.821, 7.394, 19.056], [6.54, 10.37, 16.005], [9.88, 9.911, 18.602], [3.368, 7.66, 19.861], [0.536, 0.352, 21.057], [8.89, 1.36, 19.924], [8.384, 7.571, 15.432], [2.253, 0.939, 16.805], [1.954, 4.953, 17.677], [8.899, 4.878, 19.65], [7.381, 5.69, 19.45], [1.307, 6.146, 23.042], [7.984, 6.124, 12.934], [9.802, 3.364, 17.742], [3.412, 9.151, 20.813], [9.799, 9.898, 20.305], [6.193, 4.709, 18.633], [2.769, 10.234, 17.88], [8.203, 10.837, 16.361], [5.476, 1.248, 16.281], [6.701, 5.486, 14.129], [7.442, 4.741, 15.447], [10.03, 7.234, 15.626], [8.175, 9.611, 20.897], [5.67, 6.701, 14.644], [3.085, 6.383, 20.979], [1.686, 3.545, 23.285], [-0.187, 5.654, 15.146], [4.813, 2.254, 19.428], [6.838, 6.25, 21.005], [0.828, 4.603, 20.901], [3.19, 2.408, 17.128], [-0.075, 7.356, 17.257], [0.468, 8.406, 14.546], [8.409, 0.849, 23.121]]}, "run_times": ["melt and quench of 2 cells with the learned potential PET-MAD, 64 runs (180 atoms): 2,883 to 8,793 s each on 4 vCPUs (AMD EPYC, Intel Xeon).", "r²SCAN relaxation, 114 runs (180 atoms): 167 to 1,161 s each on 16 vCPUs (AMD EPYC, Intel Xeon).", "HSE06 single point, 4 runs (180 atoms): 916 to 1,909 s each on 16 vCPUs (AMD EPYC, Intel Xeon).", "r²SCAN relaxation (180 atoms): 895 s on 16 vCPUs (AMD EPYC)."]}